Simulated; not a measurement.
{"formula": "ZnGa2GeN4", "space_group": "I-42m", "property": "point defect", "of": {"defect": "Mg on Ga's site"}, "method": {"name": "r²SCAN supercell at one k-point, searched from several starting structures in PBEsol, relaxed in VASP, given its energies by single points in our DFT code, corrected for its size, and set against HSE06's band edges", "program": "VASP 6.6.1 for the supercells' structures, with our DFT code for their energies, our DFT code for the band edges and the permittivity, and pydefect 0.10.1 for the correction", "known_error": "Twenty-four acceptors' levels were 0.26 eV from measured ones on average, and mostly too deep, and localised holes were up to 0.8 eV too deep; formation energies were 0.5 eV off for Schottky and Frenkel pairs, nearly all in halides, and a like calculation of neutral oxygen vacancies was 0.8 eV off. All those tests but the oxygen vacancies' had VASP's energies for the supercells, and not our DFT code's. The cells weren't relaxed again in our DFT code, which would usually change the energies only slightly."}, "notes": ["Charges from +1 to −1 were calculated, in a supercell of 80 atoms whose images lie 10.0 Å apart. There, at one mean-value k-point, away from Γ, VASP relaxed ten defect structures with PBEsol, and then, with r²SCAN, the best at each charge that the defect held. A relaxation stops, often at its first step in the second functional, once it is predicted to gain under 4 meV more in the first or 8 meV in the second, and that gain is counted. One that runs out of steps may have up to 50 meV left. The size correction (after Kumagai and Oba) uses a static permittivity of 9.9 to 10.1 by axis.", "The remaining notes are on the crystal's structure and ground state.", "The gap in r²SCAN is typically 20 to 30% too narrow, by our tests."], "caution": "Some of these results are doubtful; see the notes after them.", "structure": {"cell": {"a": 4.524, "c": 8.867}, "sites": [["Zn", "2a", 0, 0, 0], ["Ga", "4d", 0, 0.5, 0.25], ["Ge", "2b", 0, 0, 0.5], ["N", "8i", 0.234, 0.234, 0.3748]], "relaxed_in": "r²SCAN", "starting_structure": "a calculated one from the Alexandria database"}, "values": {"host_band_gap_eV": 2.99, "stable_charges": [0, -1], "further_charges_may_be_stable": true, "transition_levels": [{"charges": "0/-1", "above_valence_band_eV": 0.35, "below_conduction_band_eV": 2.64}], "formation_energy_with_fermi_level_at_valence_band_top_eV": {"0": 2.45, "-1": 2.8}, "formation_energy_with_fermi_level_in_mid_gap_eV": 1.31, "growth_for_these_energies": {"chemical_potentials_from_elements_at_0_K_eV": {"Mg": -1.59, "Ga": -0.63}, "in_equilibrium_with": ["the phases into which the crystal would decompose, in its place", "elemental Ge", "elemental Zn", "solid GaN from the Materials Project", "solid ZnGeN₂ from the Materials Project", "solid MgGeN₂ from the Materials Project"]}, "unpaired_electrons": {"0": 1, "-1": 0}}, "ground_state": {"method": "r²SCAN", "program": "our DFT code", "energy_above_hull_meV_per_atom": 6, "magnetic_order": "none"}, "notes_on_the_results": {"notes": ["Aligned by the mean electrostatic potential, HSE06's valence-band top lies 0.61 eV below r²SCAN's, and its conduction-band bottom 0.28 eV above r²SCAN's, whose gap is 2.11 eV with the supercell's settings. Unless it is said below, a deep level stays put while those edges move, so its depth changes by that edge's shift.", "The formation energies and levels are from single points in our DFT code with r²SCAN, at the same k-point, on the structures that VASP relaxed: the perfect cell's and the defect's at charges of +1, 0 and −1, and also as the trapped hole distorts it. The elements' energies are our DFT code's too, as the chemical potentials are. The structures, the spins, the orbitals that decide which states count and the relaxation that follows a capture are VASP's. So are r²SCAN's own gap and band edges above.", "At the level (0/−1) the hole is localised on a single N (one with 1 Ga, 1 Ge, 1 Mg and 1 Zn neighbours), though it is at the point of spreading. Its energy is taken from the orbital that it empties, in the distorted cell with that orbital filled, since r²SCAN would spread it out, and moves with the valence-band top from r²SCAN to HSE06. In our tests holes that spread this far over their neighbours came out 0.2 to 0.3 eV too deep in a cell of the usual size. It isn't known whether the defect can turn positive, since no starting structure put a second hole into the first one's distortion.", "At a charge of −1, it has 4 N at 2.02 Å, where Ga had 4 N at 1.95 Å. At a charge of 0 the defect has the localised hole. 32% of its orbital is on one N, with 11% on another N and 10% on one Zn nearby. The first N's bond to Ge, of 1.84 Å, lengthens by 0.04 Å, its bond to Ga, of 1.91 Å, lengthens by 0.04 Å, its bond to Zn, of 1.99 Å, lengthens by 0.01 Å, and its bond to Mg, of 2.02 Å, lengthens by 0.11 Å.", "By these energies the crystal can't form from N₂ at 1000 K and 1 bar (−1.03 eV for N), so, of the growths that its competing phases allow, the one that needs the least of that gas is taken, whether or not it is the best. These energies put the crystal 6 meV per atom above its competing phases of other formulas, which is within the functional's error, so it is taken as level with them, which narrows the chemical potentials' range or fixes them.", "The following capture's numbers are only for information, and aren't settled, since the carrier is loosely trapped, and in GaN such a one's emission came out 0.8 eV too low. At a charge of 0 the defect can capture an electron from the conduction-band bottom, which frees 2.64 eV. The atoms then move, by 1.0 amu^½ Å in mass-weighted distance, and give 0.35 eV to phonons, so the emission peaks at 2.29 eV. Of that relaxation, 0.14 eV is the correction for the cell's size, mostly for the ions' polarisation beyond it. The motion and its forces are only those within the cell. By the forces that set off that motion, the phonons' mean energy is 62 meV, and so the Huang–Rhys factor is 5.6. That makes the band 0.35 eV wide at half its height in the cold, and 0.38 eV at 300 K. The two states' parabolas cross 3.8 eV up, which is the classical barrier to capture without light. Any error in HSE06's gap passes into these energies.", "With the Fermi level at the valence-band top, the formation energy is 4.30 eV at a charge of +1. By these runs that charge is never stable, and in a larger cell the defect may not keep it.", "With the Fermi level less than 0.19 eV below the conduction-band bottom its energy is below zero, so it would form until it had pushed the Fermi level back.", "Only the nearest neighbours are listed, so longer bonds may be left out. HSE06 often makes so wide a gap too narrow, by a few tenths of an eV or, in the widest, by over 2 eV, so levels may lie further from one edge or both than is given, and one just inside the true gap may be missed. The edges' error also passes into the formation energies of charged states, and of those with a shallow or localised carrier."]}, "run_times": {"this_property": ["Our DFT code, r²SCAN single point, 6 runs: from 7 s (8 atoms, 5×5×5 k-mesh) to 76 s (80 atoms, 1 k-point, spin-polarised) on 4 vCPUs, summing to 3.6 min.", "Our DFT code, HSE06 single point (8 atoms, 5×5×5 k-mesh): 13 s on 16 vCPUs (AMD EPYC).", "Our DFT code, r²SCAN single point with band energies, 2 runs (8 atoms, 245 k-points): 8 s (bands at 4 k-points) and 11 s (bands at 20 k-points) on 4 vCPUs.", "Our DFT code, r²SCAN DFPT Γ-point phonons, permittivity and Born charges with their ground state (8 atoms, 147 k-points, further k-points of its own for the field's response): 83 s on 4 vCPUs (Intel Xeon Platinum 8488C).", "pydefect, finite-size charge corrections, 13 runs: 2 to 4 s each on 4 vCPUs, summing to 34 s.", "Its runs, timed or not, include those on the perfect crystal, and any on an element, but not those behind its hull of competing phases."]}}